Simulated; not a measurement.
{"material": "amorphous Zr₃₄La₃₁Mg₂₄Hf₁₁ oxynitride with 12% N", "nominal_atomic_percent": {"Hf": 4.38, "La": 12.33, "Mg": 9.55, "N": 7.23, "O": 53.0, "Zr": 13.52}, "how_its_cells_were_made": "The learned potential PET-MAD-S 1.6 cooled 6 melts of about 101 atoms (starting temperature 4200 to 4500 K) at 92 to 98 K/ps, with its pressure corrected to DFT's, to 45% of their starting temperature, and then to 300 K in a few ps. VASP, in r²SCAN+rVV10 without spin, then relaxed each glass's atoms and volume at 0 K. Springs kept the hot anions from pairing. So fast a quench leaves more disorder than a real glass has, and the composition may really crystallise or unmix.", "cell": "Number 5 of 6. One cell's values scatter about the glass's.", "atoms_in_the_cell": {"Hf": 4, "La": 13, "Mg": 10, "N": 7, "O": 55, "Zr": 14}, "structure": {"method": "A learned potential's quench, last relaxed in r²SCAN+rVV10 by our DFT code.", "cubic_cell_side_angstrom": 11.3, "positions_angstrom": {"Hf": [[0.76, 7.29, 3.74], [6.46, 2.23, 10.6], [9.91, 5.53, 8.42], [6.9, 10.19, 1.36]], "La": [[4.4, 4.32, 8.89], [7.48, 7.18, 3.44], [5.12, 9.83, 5.1], [5.11, 4.28, 1.91], [9.14, 4.66, 0.38], [10.83, 1.83, 1.35], [6.47, 4.24, 5.88], [0.86, 3.07, 8.54], [9.86, 4.4, 4.87], [3.55, 0.48, 0.89], [6.59, 7.15, 10.63], [10.21, 8.48, 0.97], [5.28, 10.41, 9.09]], "Mg": [[2.63, 8.93, 10.92], [1.99, 9.39, 6.72], [8.01, 2.12, 3.04], [6.73, 1.17, 5.73], [2.82, 4.11, 5.69], [1.49, 6.37, 6.61], [10.1, 8.17, 5.81], [2.89, 1.22, 6.69], [1.31, 4.6, 2.56], [2.52, 3.18, 0.13]], "N": [[11.09, 6.35, 10.09], [10.01, 0.73, 8.67], [5.07, 6.51, 2.63], [1.23, 0.7, 2.63], [7.14, 0.72, 9.06], [1.48, 11.07, 5.42], [4.02, 9.41, 7.24]], "O": [[2.55, 2.35, 4.96], [4.43, 4.29, 4.46], [2.26, 4.46, 9.93], [6.75, 4.1, 0.22], [5.26, 9.02, 0.17], [8.22, 6.33, 9.3], [1.51, 0.89, 8.12], [3.38, 5.87, 6.52], [2.09, 7.53, 8.17], [5.22, 7.48, 5.43], [8.39, 6.78, 1.11], [2.96, 10.63, 10.07], [6.3, 2.26, 4.04], [0.26, 3.42, 3.59], [9.84, 1.16, 3.82], [3.93, 11.19, 3.5], [0.53, 9.88, 8.06], [3.88, 2.34, 2.19], [4.8, 0.98, 6.01], [8.08, 7.99, 5.62], [7.26, 10.82, 5.02], [1.88, 5.6, 4.36], [10.6, 11.09, 11.3], [5.93, 0.42, 0.33], [0.71, 9.08, 10.57], [2.93, 8.1, 3.64], [9.13, 3.45, 2.25], [9.98, 10.17, 5.68], [5.83, 9.18, 2.75], [3.01, 3.17, 7.44], [8.53, 1.92, 11.06], [9.75, 3.67, 9.14], [8.62, 5.29, 6.83], [1.49, 1.55, 10.91], [2.93, 7.22, 0.39], [9.95, 7.59, 7.71], [11.08, 2.09, 6.28], [6.03, 5.95, 7.35], [7.64, 4.98, 4.18], [2.85, 4.69, 1.35], [8.61, 9.2, 2.59], [0.42, 3.98, 0.68], [0.88, 8.0, 5.7], [8.05, 2.44, 6.32], [0.19, 9.1, 2.99], [6.68, 3.29, 8.82], [7.84, 0.34, 2.3], [4.58, 6.59, 9.47], [4.44, 2.64, 10.71], [8.1, 9.57, 11.11], [0.54, 6.46, 1.86], [2.76, 9.7, 1.49], [0.18, 5.04, 7.15], [6.4, 8.41, 8.45], [10.24, 6.68, 4.31]], "Zr": [[0.33, 7.99, 8.9], [4.29, 1.81, 4.06], [4.39, 7.4, 7.59], [1.86, 10.32, 3.42], [8.45, 2.27, 8.25], [3.95, 6.38, 4.37], [7.65, 7.17, 7.37], [1.48, 5.8, 0.02], [4.17, 8.18, 1.81], [8.83, 0.09, 10.23], [8.93, 10.66, 4.0], [0.93, 11.17, 9.86], [11.05, 0.11, 6.89], [0.68, 1.64, 4.41]]}}, "density": {"method": "The volume that VASP's r²SCAN+rVV10 gave after the learned potential's quench.", "known_error": "It was 4% from the measured density (root mean square) in 45 oxide glasses and dense films.", "g_per_cm3": 5.77}, "thermal_conductivity": {"method": "Calculated by the harmonic theory of Allen and Feldman, in r²SCAN+rVV10 without spin, by our plane-wave PAW DFT code. That relaxed the cell's atoms again at its volume, to 0.003 eV/Å, and found its force constants by perturbation theory, at 500 eV and Γ. They were interpolated to 4×4×4 wavevectors, with the long-ranged forces of the Born charges. A mode's diffusivity sums its couplings to the others by the heat flux, and we gave that sum's delta function a Gaussian's standard deviation of 1 meV, which is four spacings of the lower half of the modes. The modes have Bose–Einstein statistics, and the structure is frozen at every temperature. Anharmonicity, the long free paths of sound waves, any electrons' heat and a film's interfaces are left out.", "known_error": "It usually reads low, and it failed its check on films. For about 55 bulk oxide glasses at room temperature, it gave a median 0.8 of the measured value, and 0.65 to 1.1 for eight in ten. About a quarter of those were measured as diffusivities, which we multiplied by our own heat capacities. For 19 oxide and nitride films the median was 0.8 too, but that range was 0.5 to 1.6, and it predicted the changes between one laboratory's films no better than assuming none. In–Zn and In–Ga–Zn oxides read 0.45 to 0.75, and no oxide of Hf or Zr could be checked. Other temperatures are nearly unchecked, and the cold values can be much lower still, as Si₃N₄'s was at 100 K.", "at_300_k_w_per_m_k": 0.81, "along_x_y_and_z_at_300_k_w_per_m_k": [0.771, 0.89, 0.768], "by_temperature_w_per_m_k": {"100 K": 0.403, "150 K": 0.564, "200 K": 0.679, "250 K": 0.757, "300 K": 0.81, "400 K": 0.874, "500 K": 0.908, "600 K": 0.928}}, "dielectric_response": {"method": "Perturbation theory in r²SCAN+rVV10 by our DFT code, on a shifted 2×2×2 mesh, with the ions' part from the harmonic modes at Γ. One soft mode can dominate that part in a cell.", "known_error": "These weren't themselves checked against measurements. In 356 oxide cells both constants were a median 2% above those of a method in VASP, whose static constant erred by about 25% against measured oxides. That one was 1.6 to 1.8 times too high for five of nine films with much La or Zr, and only 0.4 to 0.6 of the four highest measured constants, those of Nb₂O₅, SrTa₂O₆, LaLuO₃ and a bismuth borate.", "electronic_dielectric_constant": 4.51, "static_dielectric_constant": 23.8, "mean_born_charges_e": {"Hf": 4.74, "La": 4.22, "Mg": 2.08, "N": -3.2, "O": -2.52, "Zr": 4.77}}, "run_times": ["r²SCAN+rVV10 relaxation, perturbation theory with a field and Allen–Feldman sums in our DFT code (103 atoms): 774 s on 16 vCPUs (AMD EPYC)."]}